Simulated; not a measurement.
{"defect": "a vacancy of Si", "passivant": "H", "place": "3.4 Å into the Si from interface 1, Si(001) under Si₄O₅N₂", "stack": "Si₄O₅N₂ on Si(001)", "series": ["H at one Si vacancy (at Si94, a vacancy of Si) in a stack of Si₄O₅N₂ on Si(001), by the number of passivating atoms"], "model": "The clean cell has 236 atoms and is 11.5 × 11.5 Å in the plane. It repeats 18 Å of Si and 11 Å of amorphous Si₄O₅N₂, with no vacuum. In the plane the Si has r²SCAN's lattice constant (a = 5.444 Å). The film is one small, fully bonded network of about 2.4 g/cm³, which stands in for the glass. The channel's atoms with one, two and three bonds to O or N number 4, 4 and 1 at interface 1, and 4, 5 and 3 at interface 2. The cell is one of 48 networks that were annealed by switching bonds under a model of springs, with six H atoms on chosen sorts of site. The learned potential PET-MAD relaxed the lowest, and r²SCAN chose among eight for a low energy, a clean gap, a small field in the channel and a usual density. The cell was aged until 47 anneals and pushes with PET-MAD proposed nothing that r²SCAN put 0.01 eV lower. r²SCAN then relaxed its atoms and its period. A real interface has many local structures, and this is only one.", "method": "Plane-wave PAW DFT in our DFT code, with waves that fade out about a cutoff of 510 eV and end at 561, the one k-point (¼, ¼, ¼) and 0.01 eV of Gaussian smearing. The meta-GGA r²SCAN and the screened hybrid HSE06 each relaxed all the atoms, at a fixed lattice. The learned potential PET-MAD, which knows no charge, relaxed 66 starts of the bare defect and 46 with the passivant, and proposed their forms. Rough neutral single points, and then the relaxed states' orbitals, suggested which charges could be stable with the Fermi level between about -0.3 and 1.4 eV on HSE06's scale below. No charge past ±4 was tried, nor past ±2 in a cell that differs from the clean one only by an O atom or an added H. r²SCAN relaxed the likeliest forms, and any that were built by rule, with the charge +2, +1, 0, −1, −2, −3 or −4 when bare and +3, +2, +1, 0, −1, −2 or −3 with the passivant. In each charge that the bare defect or the passivated one held, it also relaxed any new form among the lowest two that another learned potential found from those forms and 32 or more distortions. For the bare and the passivated defect that search had two rounds, whose starts and forms are counted together, repeats included. The second had more and other distortions, and handed up to twice as many forms to r²SCAN. HSE06 relaxed the lowest of them, and further starts. Each charge's lowest state was then solved again with a free spin and a search for lower electronic states. A charge counts only if it stays at the defect, and its periodic images are removed by this study's own solution of Komsa and Pasquarello's model for layered dielectrics. The single points are only of the charges that HSE06 holds. So small a cell can't show a shallow level. A layer's band edges are calculated apart, in the same functional on a k-mesh, and lined up by the potential at its inner atoms. They are the bulk material's, and lack a thin layer's confinement, though a monolayer's are those of the lone sheet. A crystal's have r²SCAN's shift from spin–orbit coupling, which nothing else has, and a glass's lie in the tails of its bands. No energy has vibrations or temperature.", "known_errors": "Against 10 measured activation energies of H₂'s reaction with dangling bonds and of the H's loss, with zero-point terms, HSE06 was 0.35 eV off on average (16% of their size). That missed our marks, but beat predicting no change between like cases. The others' mean misses were: HISS 0.36 eV (17%), r²SCAN 0.39 eV (18%). At the Si and Ge of a channel, its barriers counted from H₂ in the gas were on average 0.33 eV too low (21%), and its energies to free an H atom 0.48 eV too high (18%). Some of the measured barriers count from H₂ dissolved in the oxide, which could move that first error by 0.1 eV (6%) either way. Those are all in Si, SiGe, SiC or SiO₂, and no other material's, passivant's or step's energy was checked. r²SCAN's anharmonic X–H stretches were on average 2.6% from 12 measured ones, some of them on free surfaces. That failed our check, as it did no better between like cases than predicting no change. Against 10 measured levels of dangling bonds at Si and SiC under SiO₂, HSE06 was 0.58 eV off on average (28% of the gap). That failed our check, as it did no better between like cases than predicting no change. On Si its +1/0 levels were on average 0.31 eV too low (28%), and its 0/−1 levels 0.13 eV too high (12%). On SiC those of a C adatom over a second-layer C, which may not be the measured centre, were 2.01 eV too high (62%). Against 46 measured levels of main-group defects in bulk crystals, placed in the middle of such stacks' channels, HSE06 gave a value for 43, and was 0.13 eV off on average (7% of the gap). That missed our marks, but beat predicting no change between like cases. Against 24 measured levels of transition metals placed likewise, HSE06 was 0.18 eV off on average (13% of the gap). That passed our check. Against 9 measured levels in insulators, which are less surely assigned, HSE06 gave a value for 7, and was 0.54 eV off on average (8% of the insulator's calculated gap), mostly too low. That missed our marks, but beat predicting no change between like cases. Against 36 measured valence offsets at insulators, HSE06 was 0.73 eV off on average (36% of their size), mostly too low. That missed our marks, but beat predicting no change between like cases. HSE06's isotropic hyperfine couplings were a median of 22% from 9 measured ones. That missed our marks, but beat predicting no change between like cases. A 4×4 k-mesh moved r²SCAN's formation energies of seven defects by up to 0.03 eV (about 1%) in a stack on Si that is 12 Å wide, and a Si vacancy's by 0.18 eV (about 5%) in one of 11 Å. The search for forms had one round unless the method says two, and it can miss a lower one, above all in a glass. After one round, a harder search put some charge over 0.1 eV lower in r²SCAN in 18 of 70 random defects, by 0.55 eV on average (19% of those formation energies) and up to 1.3. After two, a third round did so in 8 of 50 others, by 0.47 eV on average (23% of those formation energies) and up to 1.0. A state with fewer than two unpaired electrons had our DFT code's light search for lower electronic states, and its standard one lowered none of 180 such states. In 139 defects, VASP's r²SCAN levels on the same structures differed by 0.02 eV on average (0.8% of the first layer's HSE06 gap). In 73 cases drawn at random, a wider search from another seed found a passivated form over 0.1 eV lower in r²SCAN for 21, by up to 3.44 eV (74% of its binding energy). In 69 cases, VASP's r²SCAN binding energy on the same structures differed by 0.03 eV on average (0.5%).", "notes": ["The lone interstitial: In HSE06's charge +1 it brings the new bonds Si75–H237 and Si84–H237. In HSE06's charge −1 it brings the new bond Si75–H237.", "Where a charge has rebonded, that goes into its binding and reaction energies too.", "At a level outside the gap of Si, one of the two charges would in time give its carrier to those bands. It stays at the defect here, since this thin cell's gap is wider or its own atoms hold it.", "Bare: In HSE06's charge −3 every held start rebonded, so that the defect left the site at which it was made, or spread into the glass. A level to a charge that stayed includes that rearrangement, which needn't be undone when the carrier returns.", "Bare: In r²SCAN charge +2 lies 0.63 eV lower, by its relaxation alone, once the defect has moved to a site nearby, which isn't counted here.", "Bare: In r²SCAN charge +1 lies 0.58 eV lower, by its relaxation alone, once the defect has moved to a site nearby, which isn't counted here.", "Bare: In r²SCAN charge 0 lies 0.37 eV lower, by its relaxation alone, once the defect has moved to a site nearby, which isn't counted here.", "Bare: In r²SCAN charge −1 lies 0.28 eV lower, by its relaxation alone, once the defect has moved to a site nearby, which isn't counted here.", "Bare: In r²SCAN charge −2 lies 0.20 eV lower, by its relaxation alone, once the defect has moved to a site nearby, which isn't counted here.", "Bare: In charge −2 the atoms ended in different forms in HSE06 and r²SCAN, so part of their difference is one of structure.", "Bare: HSE06's charge 0 has opposed spins, and is a broken-symmetry state.", "The interstitial H that some binding energies count from isn't at the named place in every charge. In HSE06 its charge −1 lies 7.4 Å into the Si.", "Bare: In a separate study of the same states, a cell of twice the area moved HSE06's level −1/−2 by -0.13 eV (11% of the gap) and −2/−3 by +0.14 eV (13% of the gap). So the levels aren't converged to better than that."], "conventions": "Edges, levels and orbitals count from each functional's own valence edge of Si, where that layer comes nearest to the bare defect, though a lone interstitial inside that layer counts from the edge at its own place. A built-in field makes that edge vary with depth, which moves any energy that changes the charge. A binding energy is what it takes to remove the passivant, and a reaction energy is negative where passivation gives energy off. An energy at an edge or at mid-gap has the Fermi level there in Si, and each defect in its lowest held charge. Atoms keep their numbers in the clean stack, added ones follow those, and z runs across the layers. Each near atom is at its periodic image nearest the defect, so a bond may cross the cell's edge. An IAO charge is an atom's charge in our DFT code's intrinsic atomic orbitals.", "band_edges_eV": {"HSE06": {"Si": {"valence": 0.0}, "amorphous Si₄O₅N₂": {"valence": -2.5, "conduction": 3.5}}, "HISS": {"Si": {"valence": 0.0, "conduction": 1.41}, "amorphous Si₄O₅N₂": {"valence": -2.83, "conduction": 4.03}}, "TASK": {"Si": {"valence": 0.0, "conduction": 1.0}, "amorphous Si₄O₅N₂": {"valence": -2.38, "conduction": 4.24}}, "r²SCAN": {"Si": {"valence": 0.0, "conduction": 0.76}, "amorphous Si₄O₅N₂": {"valence": -2.11, "conduction": 2.93}}, "G₀W₀ from HSE06, in the bulk crystal, on HSE06's scale, with no like correction to the defect's levels": {"known_error": "G₀W₀'s edges aren't shown to be better than the hybrids'. It has no vertex terms or vibrations, its gap of Si is 1.41 eV, or 26% over the 1.12 measured at room temperature, and a start from r²SCAN made seven crystals' gaps 6 to 15% narrower.", "Si": {"valence": -0.55, "conduction": 0.86}}}, "binding_energy_eV": {"against a free H atom": {"with both in charge +1": {"HSE06": 3.3, "HISS": 3.38, "r²SCAN": 3.3}, "with both in charge 0": {"HSE06": 3.28, "HISS": 3.36, "r²SCAN": 3.29}, "with both in charge −1": {"HSE06": 3.28, "HISS": 3.36, "r²SCAN": 3.29}, "with both in charge −2": {"HSE06": 3.09, "HISS": 3.26, "r²SCAN": 3.1}, "at the valence edge": {"HSE06": 3.3, "HISS": 3.38, "r²SCAN": 3.29}, "at mid-gap": {"HSE06": 3.28, "HISS": 3.36, "r²SCAN": 3.29}, "at the conduction edge": {"HSE06": 3.28, "HISS": 3.36, "r²SCAN": 3.29}}, "against interstitial H, as found at one place 5.5 Å into the Si": {"at the valence edge, where HSE06 gives that the charge +1": {"HSE06": 1.74, "r²SCAN": 1.86}, "at mid-gap, where HSE06 gives that the charge +1": {"HSE06": 2.29, "r²SCAN": 2.24}, "at the conduction edge, where HSE06 gives that the charge −1": {"HSE06": 2.26, "r²SCAN": 2.31}}}, "reaction_energy_at_mid-gap_eV": {"exchanging atoms with H₂ molecules": {"HSE06": -1.01, "HISS": -1.1, "r²SCAN": -0.95}}, "effect on the gap of Si": {"bare, it has a deep level in the gap; with the passivant, it has a deep level in the gap": ["HSE06", "HISS", "TASK", "r²SCAN"]}, "lowest_held_charges_as_the_Fermi_level_rises_through_that_gap": {"bare": {"HSE06": ["+1", "0", "−1"], "HISS": ["+1", "0", "−1"], "TASK": ["0", "−1", "−2"], "r²SCAN": ["0", "−1"]}, "passivated": {"HSE06": ["+1", "0", "−1"], "HISS": ["+1", "0", "−1"], "TASK": ["0", "−1"], "r²SCAN": ["0", "−1"]}}, "charge_transition_levels_eV": {"bare": {"+2/+1": {"HSE06": -0.14, "HISS": -0.06, "TASK": -0.42, "r²SCAN": -0.25}, "+1/0": {"HSE06": 0.08, "HISS": 0.19, "TASK": -0.18, "r²SCAN": -0.1}, "0/−1": {"HSE06": 0.73, "HISS": 1.08, "TASK": 0.54, "r²SCAN": 0.53}}, "passivated": {"+1/0": {"HSE06": 0.1, "HISS": 0.21, "TASK": -0.16, "r²SCAN": -0.08}, "0/−1": {"HSE06": 0.73, "HISS": 1.08, "TASK": 0.56, "r²SCAN": 0.52}, "−1/−2": {"HSE06": 1.31, "HISS": 1.6, "TASK": 1.2, "r²SCAN": 1.01}}}, "agreement_of_the_functionals": {"spread_of_the_binding_energy_at_mid-gap": "0.08 eV, or 2% of HSE06's binding energy", "all_give_the_reaction_with_the_elements_one_sign": true}, "bare_at_mid-gap_in_HSE06": [{"charge": "0", "net_spin_moment_mu_B": 0, "atoms": [{"atom": "Si104", "bonds_angstrom": {"Si97": 2.385, "Si113": 2.423, "Si112": 2.473}, "bond_angles_degrees": [92.8, 98.2, 109.3], "iao_charge": -0.06, "iao_charge_in_the_clean_stack": -0.08}, {"atom": "Si84", "bonds_angstrom": {"Si77": 2.382, "Si96": 2.406, "Si75": 2.572}, "bond_angles_degrees": [93.3, 103.0, 109.7], "iao_charge": 0.02, "iao_charge_in_the_clean_stack": 0.01}, {"atom": "Si82", "bonds_angstrom": {"Si91": 2.337, "Si74": 2.338, "Si76": 2.342}, "bond_angles_degrees": [109.6, 111.1, 112.6], "iao_charge": -0.04, "iao_charge_in_the_clean_stack": 0.01}, {"atom": "Si102", "bonds_angstrom": {"Si110": 2.34, "Si95": 2.371, "Si111": 2.382}, "bond_angles_degrees": [95.3, 97.5, 122.1], "iao_charge": -0.14, "iao_charge_in_the_clean_stack": -0.08}], "distances_across_the_defect_angstrom": {"Si104–Si84": 2.79, "Si84–Si82": 3.78, "Si104–Si82": 3.87, "Si104–Si102": 3.88, "Si84–Si102": 3.9, "Si82–Si102": 4.21}, "largest_move_of_a_host_atom_angstrom": {"within 5 Å": 0.56, "beyond": 0.21}, "hirshfeld_spins": {"Si102": 0.49, "Si82": -0.48}, "localised_orbitals": [{"eV": -0.11, "spin": "up", "filling": 1.0, "share_on_the_near_atoms": 0.51, "largest_shares": {"Si102": 0.26, "Si114": 0.05, "Si109": 0.04, "Si110": 0.04}}, {"eV": -0.09, "spin": "down", "filling": 1.0, "share_on_the_near_atoms": 0.48, "largest_shares": {"Si82": 0.23, "Si88": 0.04, "Si65": 0.03}}, {"eV": 1.05, "spin": "up", "filling": 0.0, "share_on_the_near_atoms": 0.68, "largest_shares": {"Si82": 0.3, "Si104": 0.08, "Si84": 0.06}}, {"spin": "down", "filling": 0.0, "share_on_the_near_atoms": 0.65, "largest_shares": {"Si102": 0.26, "Si84": 0.08, "Si104": 0.07, "Si75": 0.04}}, {"eV": 1.26, "spin": "up", "filling": 0.0, "share_on_the_near_atoms": 0.58, "largest_shares": {"Si84": 0.15, "Si104": 0.1, "Si82": 0.08, "Si75": 0.07}}], "included_correction_for_periodic_images_eV": 0.0}], "passivated_in_HSE06": [{"charge": "+1", "net_spin_moment_mu_B": 0, "atoms": [{"atom": "H237", "bonds_angstrom": {"Si102": 1.491}, "iao_charge": -0.1}, {"atom": "Si104", "bonds_angstrom": {"Si97": 2.363, "Si113": 2.43, "Si112": 2.469}, "bond_angles_degrees": [95.0, 98.3, 110.9], "iao_charge": -0.06, "iao_charge_in_the_clean_stack": -0.08}, {"atom": "Si84", "bonds_angstrom": {"Si77": 2.362, "Si96": 2.414, "Si75": 2.557}, "bond_angles_degrees": [95.1, 103.3, 111.5], "iao_charge": 0.0, "iao_charge_in_the_clean_stack": 0.01}, {"atom": "Si82", "bonds_angstrom": {"Si76": 2.318, "Si74": 2.321, "Si91": 2.323}, "bond_angles_degrees": [115.2, 117.6, 120.1], "iao_charge": 0.21, "iao_charge_in_the_clean_stack": 0.01}, {"atom": "Si102", "bonds_angstrom": {"H237": 1.491, "Si110": 2.336, "Si111": 2.369, "Si95": 2.374}, "bond_angles_degrees": [96.7, 97.9, 107.8, 113.7, 114.4, 124.3], "iao_charge": 0.02, "iao_charge_in_the_clean_stack": -0.08}], "distances_across_the_defect_angstrom": {"Si104–Si84": 2.88, "Si104–Si102": 4.03, "Si84–Si102": 4.07, "Si84–Si82": 4.1, "Si104–Si82": 4.18, "Si82–Si102": 4.59}, "new_bonds_angstrom": {"Si102–H237": 1.49}, "largest_move_of_a_host_atom_angstrom": {"within 5 Å": 0.54, "beyond": 0.2}, "localised_orbitals": [{"eV": 0.34, "spin": "both", "filling": 0.0, "share_on_the_near_atoms": 0.57, "largest_shares": {"Si82": 0.38}}, {"eV": 0.91, "spin": "both", "filling": 0.0, "share_on_the_near_atoms": 0.64, "largest_shares": {"Si84": 0.19, "Si104": 0.15, "Si75": 0.08, "Si71": 0.05}}], "included_correction_for_periodic_images_eV": 0.03}, {"charge": "0", "net_spin_moment_mu_B": 1, "atoms": [{"atom": "H237", "bonds_angstrom": {"Si102": 1.49}, "iao_charge": -0.1}, {"atom": "Si104", "bonds_angstrom": {"Si97": 2.369, "Si113": 2.422, "Si112": 2.476}, "bond_angles_degrees": [93.9, 98.0, 110.7], "iao_charge": -0.05, "iao_charge_in_the_clean_stack": -0.08}, {"atom": "Si84", "bonds_angstrom": {"Si77": 2.369, "Si96": 2.409, "Si75": 2.572}, "bond_angles_degrees": [93.9, 102.5, 110.9], "iao_charge": 0.02, "iao_charge_in_the_clean_stack": 0.01}, {"atom": "Si82", "bonds_angstrom": {"Si76": 2.336, "Si74": 2.338, "Si91": 2.34}, "bond_angles_degrees": [109.2, 111.6, 113.4], "iao_charge": -0.04, "iao_charge_in_the_clean_stack": 0.01}, {"atom": "Si102", "bonds_angstrom": {"H237": 1.49, "Si110": 2.336, "Si111": 2.366, "Si95": 2.373}, "bond_angles_degrees": [96.4, 98.1, 107.9, 113.8, 114.0, 124.6], "iao_charge": 0.02, "iao_charge_in_the_clean_stack": -0.08}], "distances_across_the_defect_angstrom": {"Si104–Si84": 2.81, "Si84–Si82": 3.8, "Si104–Si82": 3.89, "Si104–Si102": 4.02, "Si84–Si102": 4.04, "Si82–Si102": 4.32}, "new_bonds_angstrom": {"Si102–H237": 1.49}, "largest_move_of_a_host_atom_angstrom": {"within 5 Å": 0.54, "beyond": 0.22}, "hirshfeld_spins": {"Si82": 0.5}, "hyperfine_couplings_MHz": [{"atom": "Si82", "isotope": "Si-29", "isotropic": -263.5, "principal_values": [-388.8, -201.3, -200.4]}, {"atom": "Si88", "isotope": "Si-29", "isotropic": -32.1, "principal_values": [-41.2, -27.7, -27.5]}, {"atom": "Si104", "isotope": "Si-29", "isotropic": -31.0, "principal_values": [-38.2, -27.9, -26.9]}, {"atom": "Si84", "isotope": "Si-29", "isotropic": -15.1, "principal_values": [-16.4, -15.6, -13.4]}], "localised_orbitals": [{"eV": -0.09, "spin": "up", "filling": 1.0, "share_on_the_near_atoms": 0.43, "largest_shares": {"Si82": 0.23, "Si88": 0.04}}, {"eV": 1.06, "spin": "down", "filling": 0.0, "share_on_the_near_atoms": 0.61, "largest_shares": {"Si82": 0.28, "Si104": 0.09, "Si84": 0.06}}, {"eV": 1.2, "spin": "up", "filling": 0.0, "share_on_the_near_atoms": 0.62, "largest_shares": {"Si84": 0.18, "Si104": 0.14, "Si75": 0.09, "Si71": 0.05}}, {"eV": 1.26, "spin": "down", "filling": 0.0, "share_on_the_near_atoms": 0.56, "largest_shares": {"Si84": 0.14, "Si82": 0.09, "Si104": 0.09, "Si75": 0.06}}], "included_correction_for_periodic_images_eV": 0.0, "near_atoms_angstrom": {"H237": [-0.03, -0.37, 0.51], "Si102": [0.03, -1.78, 1.01], "Si104": [0.35, 2.19, 0.43], "Si84": [1.72, 0.81, -1.61], "Si82": [-2.03, 0.41, -2.09], "Si112": [-1.7, 2.4, 1.8], "Si95": [-0.01, -3.41, -0.71], "Si110": [-2.04, -2.31, 1.93], "O207": [1.7, 3.1], "Si111": [2.12, -2.35, 1.96], "Si113": [1.97, 2.38, 2.21], "Si75": [1.74, -1.2, -3.22], "Si96": [3.83, 0.59, -0.47], "Si91": [-3.86, 0.33, -0.64], "O224": [-2.34, -1.33, 3.22], "Si101": [-3.8, -1.74, 0.49], "Si74": [-2.01, -1.52, -3.41], "Si97": [0.03, 4.27, -0.65], "O223": [-0.24, -0.47, 4.47], "Si77": [1.85, 2.41, -3.34], "Si76": [-1.96, 2.35, -3.39]}}, {"charge": "−1", "net_spin_moment_mu_B": 0, "atoms": [{"atom": "H237", "bonds_angstrom": {"Si102": 1.491}, "iao_charge": -0.09}, {"atom": "Si104", "bonds_angstrom": {"Si97": 2.375, "Si113": 2.401, "Si112": 2.477}, "bond_angles_degrees": [92.6, 98.4, 111.0], "iao_charge": -0.04, "iao_charge_in_the_clean_stack": -0.08}, {"atom": "Si84", "bonds_angstrom": {"Si77": 2.378, "Si96": 2.445, "Si75": 2.587}, "bond_angles_degrees": [92.4, 100.1, 107.9], "iao_charge": 0.07, "iao_charge_in_the_clean_stack": 0.01}, {"atom": "Si82", "bonds_angstrom": {"Si74": 2.357, "Si76": 2.359, "Si91": 2.383}, "bond_angles_degrees": [99.7, 102.9, 103.5], "iao_charge": -0.29, "iao_charge_in_the_clean_stack": 0.01}, {"atom": "Si102", "bonds_angstrom": {"H237": 1.491, "Si110": 2.338, "Si111": 2.362, "Si95": 2.375}, "bond_angles_degrees": [95.8, 98.3, 108.0, 113.1, 115.0, 125.0], "iao_charge": 0.02, "iao_charge_in_the_clean_stack": -0.08}], "distances_across_the_defect_angstrom": {"Si104–Si84": 2.73, "Si84–Si82": 3.37, "Si104–Si82": 3.63, "Si84–Si102": 3.96, "Si104–Si102": 4.01, "Si82–Si102": 4.05}, "new_bonds_angstrom": {"Si102–H237": 1.49}, "largest_move_of_a_host_atom_angstrom": {"within 5 Å": 0.61, "beyond": 0.23}, "localised_orbitals": [{"eV": 0.47, "spin": "both", "filling": 1.0, "share_on_the_near_atoms": 0.62, "largest_shares": {"Si82": 0.3, "Si104": 0.05, "Si74": 0.05}}, {"spin": "both", "filling": 0.0, "share_on_the_near_atoms": 0.56, "largest_shares": {"Si84": 0.15, "Si104": 0.11, "Si75": 0.08, "Si71": 0.05}}], "included_correction_for_periodic_images_eV": 0.05}, {"charge": "−2", "net_spin_moment_mu_B": 1, "atoms": [{"atom": "H237", "bonds_angstrom": {"Si102": 1.497}, "iao_charge": -0.07}, {"atom": "Si104", "bonds_angstrom": {"Si113": 2.358, "Si97": 2.36, "Si112": 2.42}, "bond_angles_degrees": [92.7, 100.4, 108.7], "iao_charge": -0.2, "iao_charge_in_the_clean_stack": -0.08}, {"atom": "Si84", "bonds_angstrom": {"Si77": 2.374, "Si96": 2.462, "Si75": 2.495}, "bond_angles_degrees": [94.2, 102.0, 103.7], "iao_charge": -0.05, "iao_charge_in_the_clean_stack": 0.01}, {"atom": "Si82", "bonds_angstrom": {"Si74": 2.364, "Si76": 2.366, "Si91": 2.397}, "bond_angles_degrees": [99.6, 101.4, 102.7], "iao_charge": -0.24, "iao_charge_in_the_clean_stack": 0.01}, {"atom": "Si102", "bonds_angstrom": {"H237": 1.497, "Si110": 2.344, "Si111": 2.366, "Si95": 2.375}, "bond_angles_degrees": [95.9, 97.3, 108.2, 112.9, 117.4, 123.8], "iao_charge": 0.02, "iao_charge_in_the_clean_stack": -0.08}], "distances_across_the_defect_angstrom": {"Si104–Si84": 3.03, "Si84–Si82": 3.26, "Si104–Si82": 3.61, "Si84–Si102": 3.87, "Si104–Si102": 3.95, "Si82–Si102": 3.95}, "largest_move_of_a_host_atom_angstrom": {"within 5 Å": 0.46, "beyond": 0.12}, "hirshfeld_spins": {"Si84": 0.25, "Si104": 0.17, "Si75": 0.07, "Si82": 0.05}, "hyperfine_couplings_MHz": [{"atom": "Si84", "isotope": "Si-29", "isotropic": -697.3, "principal_values": [-737.8, -681.6, -672.6]}, {"atom": "Si104", "isotope": "Si-29", "isotropic": -323.4, "principal_values": [-356.4, -308.4, -305.6]}, {"atom": "Si75", "isotope": "Si-29", "isotropic": -102.0, "principal_values": [-114.9, -97.2, -93.9]}, {"atom": "Si82", "isotope": "Si-29", "isotropic": -70.5, "principal_values": [-74.8, -68.8, -67.8]}], "localised_orbitals": [{"eV": 0.79, "spin": "up", "filling": 1.0, "share_on_the_near_atoms": 0.65, "largest_shares": {"Si82": 0.21, "Si104": 0.15, "Si74": 0.05, "Si113": 0.04}}, {"eV": 0.94, "spin": "down", "filling": 1.0, "share_on_the_near_atoms": 0.66, "largest_shares": {"Si82": 0.25, "Si104": 0.12, "Si74": 0.05, "Si84": 0.04}}, {"eV": 1.15, "spin": "up", "filling": 1.0, "share_on_the_near_atoms": 0.69, "largest_shares": {"Si84": 0.2, "Si104": 0.1, "Si82": 0.09, "Si75": 0.06}}, {"eV": 1.92, "spin": "down", "filling": 0.0, "share_on_the_near_atoms": 0.42, "largest_shares": {"Si84": 0.12, "Si104": 0.08, "Si75": 0.04, "Si82": 0.03}}], "included_correction_for_periodic_images_eV": 0.21}], "hydrogen's_vibrations_in_r²SCAN": {"charge": "0", "stretches_with_only_that_bond's_atoms_moving_per_cm": [{"bond": "Si102–H237", "length_angstrom": 1.49, "with_H": {"harmonic": 2135, "anharmonic_fundamental": 2037}, "with_D": {"harmonic": 1536, "anharmonic_fundamental": 1486}}], "harmonic_modes_of_its_H_with_all_other_atoms_held_per_cm": [539, 610, 2101], "their_zero_point_energy_eV": {"H": 0.202, "D": 0.143}}, "higher_forms_with_the_passivant": {"charge +1": {"r²SCAN": [{"eV_higher": 0.11, "net_spin_moment_mu_B": 0, "new_bonds_angstrom": {"Si82–H237": 1.49}}, {"eV_higher": 0.16, "net_spin_moment_mu_B": 0, "new_bonds_angstrom": {"Si104–H237": 1.48}}, {"eV_higher": 0.42, "net_spin_moment_mu_B": 0, "new_bonds_angstrom": {"Si84–H237": 1.48}}, {"eV_higher": 1.08, "net_spin_moment_mu_B": 0, "new_bonds_angstrom": {"Si82–Si102": 2.58}, "broken_bonds_angstrom": {"Si102–Si111": 3.85}}, {"eV_higher": 1.12, "net_spin_moment_mu_B": 0, "new_bonds_angstrom": {"Si102–Si109": 2.53, "Si110–H237": 1.49}, "broken_bonds_angstrom": {"Si109–Si110": 3.77}}]}, "charge 0": {"r²SCAN": [{"eV_higher": 0.08, "net_spin_moment_mu_B": 1, "new_bonds_angstrom": {"Si82–H237": 1.49}}, {"eV_higher": 0.16, "net_spin_moment_mu_B": 1, "new_bonds_angstrom": {"Si104–H237": 1.49}}, {"eV_higher": 0.33, "net_spin_moment_mu_B": 1, "new_bonds_angstrom": {"Si84–H237": 1.49}}, {"eV_higher": 0.48, "net_spin_moment_mu_B": 1, "new_bonds_angstrom": {"Si82–Si84": 2.52, "Si102–H237": 1.49}, "broken_bonds_angstrom": {"Si84–Si96": 3.53}}, {"net_spin_moment_mu_B": 1, "new_bonds_angstrom": {"Si102–Si109": 2.53, "Si110–H237": 1.49}, "broken_bonds_angstrom": {"Si109–Si110": 3.76}}]}, "charge −1": {"r²SCAN": [{"eV_higher": 0.17, "net_spin_moment_mu_B": 0, "new_bonds_angstrom": {"Si82–H237": 1.49}}, {"eV_higher": 0.35, "net_spin_moment_mu_B": 0, "new_bonds_angstrom": {"Si104–H237": 1.48}}, {"eV_higher": 0.47, "net_spin_moment_mu_B": 0, "new_bonds_angstrom": {"Si84–H237": 1.49}}, {"net_spin_moment_mu_B": 0, "new_bonds_angstrom": {"Si102–Si109": 2.53, "Si110–H237": 1.49}, "broken_bonds_angstrom": {"Si109–Si110": 3.76}}]}, "charge −2": {"r²SCAN": [{"eV_higher": 0.2, "net_spin_moment_mu_B": 1, "new_bonds_angstrom": {"Si104–H237": 1.48}}, {"eV_higher": 0.3, "net_spin_moment_mu_B": 1, "new_bonds_angstrom": {"Si84–H237": 1.49}}, {"eV_higher": 1.16, "net_spin_moment_mu_B": 1, "new_bonds_angstrom": {"Si102–Si109": 2.53, "Si110–H237": 1.49}, "broken_bonds_angstrom": {"Si109–Si110": 3.78}}, {"eV_higher": 1.25, "net_spin_moment_mu_B": 1, "new_bonds_angstrom": {"Si82–Si102": 2.52, "Si102–H237": 1.49}, "broken_bonds_angstrom": {"Si102–Si111": 3.51}}]}}, "charges_tried_and_not_held_with_the_passivant": {"r²SCAN": {"+3": "a hole lay in the stack's own filled states, wholly or in part", "+2": "a hole lay in the stack's own filled states, wholly or in part"}}, "run_times": ["r²SCAN relaxation in our DFT code, 93 runs (235 to 237 atoms): 60 to 2,539 s each on 16 vCPUs (AMD EPYC, AMD EPYC 9755, AMD EPYC 9R45, Intel Xeon, Intel Xeon 6975P-C).", "search of the defect's forms with the learned potential PET-MAD, 6 runs (235 to 237 atoms): 234 to 343 s each on 16 vCPUs (AMD EPYC, Intel Xeon).", "r²SCAN single point with a search for lower states in our DFT code, 11 runs (235 to 237 atoms): 93 to 766 s each on 16 vCPUs (AMD EPYC, Intel Xeon).", "r²SCAN rough single points on the proposed forms in our DFT code, 15 runs (235 to 237 atoms): 59 to 387 s each on 16 vCPUs (AMD EPYC, AMD EPYC 9755, Intel Xeon, Intel Xeon 6975P-C).", "relaxations with a learned potential, and not DFT, 28 runs (235 to 237 atoms): 5 to 19 s each on one shared H100.", "HSE06 relaxation in our DFT code, 4 runs (236 to 237 atoms): 244 to 1,183 s each on 16 vCPUs (AMD EPYC, Intel Xeon).", "HSE06 single point with a search for lower states in our DFT code (236 atoms): 29 s on one H200.", "HSE06 relaxation in our DFT code, 15 runs (235 to 236 atoms): 16 to 26 s each on one H100.", "HSE06 single point with a search for lower states in our DFT code, 10 runs (235 to 236 atoms): 30 to 45 s each on one H100.", "HISS single point with a search for lower states in our DFT code, 10 runs (235 to 236 atoms): 44 to 80 s each on one H100.", "HISS single point with a search for lower states in our DFT code (236 atoms): 48 s on one H200.", "TASK single point with a search for lower states in our DFT code, 10 runs (235 to 236 atoms): 12 to 20 s each on one H100.", "TASK single point with a search for lower states in our DFT code (236 atoms): 90 s on 16 vCPUs (AMD EPYC).", "r²SCAN relaxation in our DFT code, 51 runs (236 atoms): 11 to 27 s each on one H100.", "r²SCAN single point with a search for lower states in our DFT code, 5 runs (236 atoms): 13 to 21 s each on one H100.", "r²SCAN displacements of hydrogen in our DFT code (236 atoms): 1,104 s on 16 vCPUs (AMD EPYC 9755).", "HSE06 single point with a search for lower states in our DFT code, 3 runs (237 atoms): 713 to 1,080 s each on 32 vCPUs (Intel Xeon)."]}